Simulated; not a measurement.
{"material": "amorphous Ta₀.₉Be₀.₁O₂.₃₅ on monolayer MoS₂", "family": "amorphous insulators on monolayer channels", "design": {"channel": "MoS2", "host": "Ta", "guest": "Be", "share": 0.1, "nitrogen": 0}, "what": "one cell of amorphous Ta₀.₉Be₀.₁O₂.₃₅", "formula": "Be3Ta26O68", "method": "Quenched from the melt with the learned potential PET-MAD, which also gave the vibrations, and relaxed with its cell in r²SCAN (our DFT code). The gap with vibrations is from one snapshot, so its difference from the gap at rest is noisy. A gap is at Γ. It passes over one filled level for every 20 anions, and up to as many empty ones that are spread over fewer than ten atoms. The optical permittivity is from r²SCAN in VASP.", "check_against_measurements": {"summary": "This method failed its check, against 20 barriers for holes by photoemission on MoS₂ and WS₂ of one or more layers. A change of insulator was 1.31 eV off (root mean square), where 0.5 was allowed and predicting no change gives 1.28. The values were 1.0 eV off, and the worst, one each of TiO₂ and ZnO, 2.5 eV. Three changes of channel on silica were 0.95 eV off, against 0.57. Six conduction edges by internal photoemission were from 0.4 eV too low to 1.4 eV too high. These figures are from before hydrogen was tethered to the anions in the melt. The channel's gap, which the barrier for electrons subtracts, is unchecked, as are the density, the permittivity and the bonds.", "properties": {}}, "caveats": ["By our own rule, a cell is partly crystallised if its cations' strongest Bragg peak is over half a perfect crystal's. Glassy ones have 0.15 to 0.4 of it, and some lie between.", "The hybrid's gaps of these glasses can miss those of real films by about 2 eV either way. Silica's is 9.9 eV against a measured 8.9 (Afanas'ev and Stesmans, 2000)."], "quench_ps": 14.1, "partly_crystallised": false, "density_g_cm3": 6.49, "optical_permittivity_zz": 3.772, "gap_ev": {"r2scan": 3.999, "hse06": 5.071, "dielectric_dependent_pbe0": 5.98, "dielectric_dependent_pbe0_with_vibrations": 5.807}, "cations": {"Be": {"anions_around": 3.0, "median_bond_angstrom": 1.539}, "Ta": {"anions_around": 5.5, "median_bond_angstrom": 1.951}}, "largest_force_left_ev_angstrom": 0.062, "structure_from_learned_potential": {"lattice_angstrom": [[11.425, 0.0, 0.0], [0.0, 11.425, 0.0], [0.0, 0.0, 11.425]], "sites_fractional": [["O", 0.5949, 0.1481, 0.9413], ["Ta", 0.7007, 0.7517, 0.0682], ["O", 0.1834, 0.357, 0.6173], ["O", 0.3594, 0.5938, 0.1713], ["Ta", 0.6269, 0.3082, 0.2234], ["O", 0.3974, 0.3487, 0.4035], ["O", 0.8487, 0.2494, 0.4997], ["Ta", 0.9859, 0.62, 0.114], ["O", 0.3606, 0.8335, 0.2408], ["O", 0.4805, 0.9665, 0.032], ["Ta", 0.1748, 0.9488, 0.7403], ["O", 0.6226, 0.5976, 0.0326], ["O", 0.2166, 0.5392, 0.8509], ["O", 0.497, 0.9765, 0.5461], ["O", 0.6423, 0.3287, 0.3896], ["Ta", 0.2401, 0.6911, 0.923], ["Ta", 0.939, 0.9063, 0.5927], ["Ta", 0.029, 0.9356, 0.2853], ["O", 0.5675, 0.9654, 0.2745], ["Ta", 0.8699, 0.0976, 0.7788], ["O", 0.7356, 0.6055, 0.4271], ["O", 0.1772, 0.209, 0.3673], ["O", 0.8198, 0.0098, 0.6429], ["Be", 0.6205, 0.0268, 0.5158], ["O", 0.4589, 0.4007, 0.9616], ["O", 0.7964, 0.2339, 0.7348], ["O", 0.886, 0.6163, 0.2434], ["O", 0.6069, 0.1512, 0.5872], ["O", 0.9705, 0.4075, 0.7373], ["O", 0.0264, 0.03, 0.7051], ["O", 0.1785, 0.0435, 0.876], ["O", 0.2656, 0.6417, 0.3641], ["Ta", 0.22, 0.1973, 0.2044], ["O", 0.2424, 0.7749, 0.0621], ["O", 0.0612, 0.6808, 0.9575], ["O", 0.5135, 0.4437, 0.2001], ["O", 0.2052, 0.4429, 0.3988], ["O", 0.3008, 0.1867, 0.0158], ["O", 0.333, 0.7914, 0.5441], ["O", 0.8083, 0.5831, 0.7986], ["Ta", 0.8781, 0.695, 0.3968], ["Ta", 0.6084, 0.9846, 0.914], ["Be", 0.4522, 0.8511, 0.5217], ["O", 0.1997, 0.5858, 0.6098], ["O", 0.0306, 0.6162, 0.7401], ["O", 0.7041, 0.4165, 0.6402], ["O", 0.4282, 0.1978, 0.7988], ["O", 0.6339, 0.8126, 0.9347], ["Ta", 0.1952, 0.7149, 0.5089], ["Ta", 0.475, 0.5371, 0.0575], ["O", 0.0975, 0.2295, 0.0924], ["O", 0.2833, 0.3499, 0.2025], ["O", 0.9244, 0.832, 0.7707], ["O", 0.5523, 0.78, 0.4652], ["O", 0.3619, 0.2007, 0.5642], ["O", 0.235, 0.8089, 0.8118], ["O", 0.9775, 0.164, 0.8901], ["Ta", 0.5908, 0.66, 0.3717], ["Ta", 0.3407, 0.4804, 0.3083], ["O", 0.8506, 0.7788, 0.5466], ["O", 0.3017, 0.0108, 0.6701], ["O", 0.4716, 0.5556, 0.3947], ["Be", 0.8194, 0.412, 0.0408], ["O", 0.7726, 0.015, 0.8802], ["O", 0.1381, 0.0341, 0.2202], ["O", 0.7454, 0.3811, 0.1487], ["O", 0.7205, 0.009, 0.4308], ["Ta", 0.7059, 0.2839, 0.5367], ["O", 0.1595, 0.3255, 0.8428], ["O", 0.7014, 0.1547, 0.2308], ["O", 0.1333, 0.5893, 0.1772], ["O", 0.3558, 0.1019, 0.234], ["O", 0.5123, 0.2341, 0.1242], ["O", 0.7239, 0.9057, 0.1246], ["Ta", 0.1298, 0.4713, 0.728], ["O", 0.8532, 0.7116, 0.014], ["Ta", 0.8109, 0.4159, 0.7708], ["O", 0.6207, 0.7165, 0.2199], ["Ta", 0.2163, 0.7364, 0.2279], ["O", 0.9054, 0.0338, 0.232], ["O", 0.5323, 0.987, 0.7764], ["O", 0.9944, 0.9677, 0.4509], ["O", 0.9346, 0.4835, 0.0467], ["Ta", 0.436, 0.967, 0.1902], ["Ta", 0.7456, 0.0029, 0.271], ["Ta", 0.448, 0.104, 0.6605], ["Ta", 0.1342, 0.1981, 0.9336], ["O", 0.7704, 0.3784, 0.9203], ["Ta", 0.9301, 0.6895, 0.8406], ["O", 0.0289, 0.665, 0.4459], ["O", 0.1064, 0.8392, 0.6138], ["O", 0.0507, 0.7965, 0.1833], ["O", 0.8583, 0.836, 0.3176], ["Ta", 0.2554, 0.3039, 0.4776], ["O", 0.1627, 0.8319, 0.3624], ["Ta", 0.4536, 0.2354, 0.9673], ["O", 0.3968, 0.6405, 0.9483]]}, "structure_after_r2scan": {"lattice_angstrom": [[11.486, -0.003, 0.156], [-0.003, 11.286, 0.126], [0.156, 0.126, 11.491]], "sites_fractional": [["O", 0.6067, 0.1606, 0.9258], ["Ta", 0.7013, 0.7481, 0.0783], ["O", 0.1868, 0.354, 0.6152], ["O", 0.3646, 0.5991, 0.1652], ["Ta", 0.6184, 0.3042, 0.2261], ["O", 0.3951, 0.3372, 0.3852], ["O", 0.8373, 0.2526, 0.4992], ["Ta", 0.9857, 0.6205, 0.1168], ["O", 0.3512, 0.857, 0.2129], ["O", 0.4668, 0.0104, 0.0169], ["Ta", 0.1746, 0.9454, 0.7403], ["O", 0.6177, 0.5973, 0.033], ["O", 0.2153, 0.5265, 0.8488], ["O", 0.4941, 0.9779, 0.5462], ["O", 0.6358, 0.3403, 0.3882], ["Ta", 0.2378, 0.6809, 0.9156], ["Ta", 0.9461, 0.9111, 0.5907], ["Ta", 0.0269, 0.9413, 0.2839], ["O", 0.5662, 0.9694, 0.2571], ["Ta", 0.8769, 0.0899, 0.7842], ["O", 0.7402, 0.6009, 0.4408], ["O", 0.1672, 0.2183, 0.3669], ["O", 0.8258, 0.0112, 0.6459], ["Be", 0.6184, 0.027, 0.5221], ["O", 0.4619, 0.3852, 0.9652], ["O", 0.8106, 0.2313, 0.7467], ["O", 0.8825, 0.6273, 0.2458], ["O", 0.6069, 0.1524, 0.5885], ["O", 0.9717, 0.4105, 0.7262], ["O", 0.0331, 0.0334, 0.7013], ["O", 0.1824, 0.0339, 0.876], ["O", 0.2711, 0.6504, 0.3543], ["Ta", 0.2117, 0.2081, 0.2016], ["O", 0.2413, 0.7667, 0.0501], ["O", 0.0599, 0.6747, 0.9573], ["O", 0.5026, 0.4347, 0.1952], ["O", 0.2137, 0.45, 0.4054], ["O", 0.2934, 0.1823, 0.0273], ["O", 0.3338, 0.7937, 0.5344], ["O", 0.814, 0.5848, 0.7922], ["Ta", 0.8826, 0.6922, 0.4051], ["Ta", 0.6076, 0.9923, 0.9073], ["Be", 0.4538, 0.852, 0.5191], ["O", 0.2018, 0.5869, 0.6055], ["O", 0.0374, 0.6183, 0.7432], ["O", 0.6989, 0.4118, 0.6493], ["O", 0.4178, 0.181, 0.8074], ["O", 0.6155, 0.8265, 0.9664], ["Ta", 0.1974, 0.7181, 0.5024], ["Ta", 0.4722, 0.5314, 0.0498], ["O", 0.0908, 0.2382, 0.0909], ["O", 0.2715, 0.3645, 0.1968], ["O", 0.9355, 0.8386, 0.7753], ["O", 0.5538, 0.778, 0.4661], ["O", 0.3693, 0.2118, 0.5696], ["O", 0.237, 0.7997, 0.8026], ["O", 0.9801, 0.1424, 0.9011], ["Ta", 0.5959, 0.6522, 0.3824], ["Ta", 0.3435, 0.4831, 0.3022], ["O", 0.8617, 0.7781, 0.5535], ["O", 0.301, 0.0097, 0.6666], ["O", 0.4723, 0.55, 0.395], ["Be", 0.8224, 0.4086, 0.0467], ["O", 0.7726, 0.0038, 0.883], ["O", 0.1341, 0.0427, 0.2149], ["O", 0.7343, 0.3786, 0.1462], ["O", 0.7134, 0.9954, 0.4355], ["Ta", 0.6962, 0.2917, 0.5342], ["O", 0.1511, 0.3139, 0.8389], ["O", 0.7002, 0.156, 0.2462], ["O", 0.1317, 0.5941, 0.1794], ["O", 0.3451, 0.1132, 0.2508], ["O", 0.5127, 0.2118, 0.1297], ["O", 0.7436, 0.8917, 0.1418], ["Ta", 0.1316, 0.4688, 0.723], ["O", 0.8498, 0.7051, 0.0102], ["Ta", 0.8141, 0.4137, 0.7699], ["O", 0.627, 0.7046, 0.2298], ["Ta", 0.2169, 0.7445, 0.2193], ["O", 0.902, 0.0405, 0.2356], ["O", 0.5421, 0.9845, 0.768], ["O", 0.9983, 0.9783, 0.449], ["O", 0.9363, 0.478, 0.0647], ["Ta", 0.4332, 0.9954, 0.1813], ["Ta", 0.7448, 0.9993, 0.2775], ["Ta", 0.4439, 0.1038, 0.6615], ["Ta", 0.1334, 0.1895, 0.938], ["O", 0.7845, 0.3823, 0.9235], ["Ta", 0.9324, 0.6897, 0.8404], ["O", 0.0322, 0.6569, 0.4455], ["O", 0.1097, 0.8394, 0.608], ["O", 0.0529, 0.8055, 0.1783], ["O", 0.8666, 0.839, 0.3303], ["Ta", 0.2564, 0.3017, 0.4724], ["O", 0.1603, 0.8353, 0.3573], ["Ta", 0.455, 0.2185, 0.9713], ["O", 0.394, 0.6279, 0.9372]]}, "run_times": ["r²SCAN and HSE06 on the channel in our DFT code, 2 runs (3 to 12 atoms): 8 to 30 s each on 16 vCPUs (AMD EPYC, Intel Xeon).", "melt, quench and vibrations of the glass with PET-MAD, 6 runs (97 atoms): 1,395 to 1,918 s each on 4 vCPUs (AMD EPYC).", "r²SCAN relaxation of the glass in our DFT code, 6 runs (97 atoms): 263 to 558 s each on 16 vCPUs (AMD EPYC, Intel Xeon).", "levels of the glass in our DFT code, once with HSE06 and twice with dielectric-dependent PBE0, 6 runs (97 atoms): 185 to 330 s each on 16 vCPUs (AMD EPYC).", "melt and quench of the film with PET-MAD, 16 runs (123 atoms): 1,360 to 2,225 s each on 4 vCPUs (AMD EPYC).", "relaxation of the sheet on the film with PET-MAD and D3, 16 runs (159 atoms): 484 to 1,127 s each on 4 vCPUs (AMD EPYC).", "r²SCAN+rVV10 relaxation of the stack in our DFT code, 16 runs (159 atoms): 62 to 156 s each on 16 vCPUs (AMD EPYC, Intel Xeon)."]}